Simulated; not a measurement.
{"formula": "Ca3La2Pt4", "space_group": "P2_1/c", "property": "Bader charges", "method": {"name": "r²SCAN, with Bader's analysis of the density", "program": "our DFT code", "known_error": "In our tests on over 100 crystals, our DFT code's and VASP's mean charges of an element differed by 0.01 e in the median, and by about 0.3 e at most, in perchlorates, where our DFT code's match a calculation with all the electrons."}, "notes": ["Sites are numbered by element in the order of the structure's list, and are given only where an element's atoms differ by 0.05 e or more.", "A Bader charge is not an oxidation state: in a salt it's usually smaller, and in an alloy it also counts how the atoms share the space.", "Our own script averages the atoms' charges, and gives any maximum of the density on a bond between two like atoms of a non-metal or metalloid to those atoms.", "Electrons between the atoms, as in an electride, count as an atom's unless the density has a maximum there.", "The values leave out spin–orbit coupling."], "values": {"mean_charges_e": {"Ca": 1.33, "La": 1.5, "Pt": -1.75}, "charges_of_unlike_sites_e": {"Pt1": -1.71, "Pt2": -1.79}, "mean_basin_volumes_Å3": {"Ca": 13.7, "La": 23.1, "Pt": 33.5}}, "structure": {"cell": {"a": 7.871, "b": 7.857, "c": 7.542, "beta": 108.54}, "sites": [["Ca", "2a", 0, 0, 0], ["Ca", "4e", 0.2488, 0.177, 0.7552], ["La", "4e", 0.3083, 0.683, 0.9288], ["Pt", "4e", 0.027, 0.6309, 0.1284], ["Pt", "4e", 0.4233, 0.0257, 0.1512]], "relaxed_in": "r²SCAN", "starting_structure": "a calculated one from the Alexandria database"}, "ground_state": {"method": "r²SCAN", "program": "our DFT code", "energy_above_hull_meV_per_atom": 0, "magnetic_order": "none"}, "run_times": {"this_property": ["Our DFT code, r²SCAN single point with Bader charges (18 atoms, 240 k-points): 28 s on 16 vCPUs (AMD EPYC)."]}}